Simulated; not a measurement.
{"fragment": "CH3CH(CH3)OH", "formula": "C3H8O", "covered_by": "PF3*, 4 in the cell, or 3.6 a nm²", "face": "Mo(110)", "about": "Part of a network of reactions for the thermal atomic layer deposition of Mo on itself. The slab was cut from the crystal at rev-vdW-DF2's lattice (a = 3.149 Å), and is 6.7 Å thick, with its lowest 50% of atoms held. In rev-vdW-DF2's tests of this slab with Cl, CO and an adatom, a finer k-mesh than the energies' moved an energy of adsorption by up to 0.03 eV (1.5%), a wider cell (where the site was the same) by 0.02 eV (0.8%), and more held layers by 0.02 eV (0.9%), where the percentages are of those energies' mean size. ", "method": "Plane-wave PAW DFT in our DFT code. rev-vdW-DF2 made the structures and vibrations, from starts that learned potentials proposed, and r²SCAN+rVV10, optB88-vdW and RPBE are single points on those structures. optB88-vdW is close kin to rev-vdW-DF2, so their agreement shows little. RPBE has no dispersion, so it binds large fragments too weakly, to the slab and to each other. A star marks what is adsorbed. Energies are electronic, with no zero-point energy unless they say so. PET-MAD ran with D3 dispersion. The slab is Mo64, with its lowest 32 atoms held, in a cell of 1.12 nm² by 25 Å, with a dipole correction. Its k-mesh is 2×2 shifted for structures and 3×3 for energies, which are extrapolated from a Gaussian smearing of 0.2 eV. Each energy had a search for lower electronic states. rev-vdW-DF2's also tested for a magnet, and the other methods have spin only where it found one. In a bond or a structure the slab's atoms are marked (s) and the layer's (l), and z is from the slab's highest atom under the layer alone. Atoms count as bonded within 1.22 times the sum of their covalent radii plus 0.1 Å, and hollows of different stacking aren't told apart. Wavenumbers are with the slab held still, so by the reduced mass the stretch of a bond to one of its atoms is too low, by up to about half where that atom is much the lighter. The layer is held still too, so the stretch of a heavy atom's bond to one of its light atoms can be several times too low. The layer's copies are spectators, and whatever the equation names is added to them. Every structure has that same count, which stay whole on the slab but are arranged anew, and its energy is taken against the layer alone, as its own search arranged it, which needn't be the lowest way. What is added can squeeze the spectators into the rest of a small cell, which can cost more than on a wide face at this coverage. Only a metal atom that is added, bare or in a complex, may bond to spectators, and not if one of its ligands is their like. Any other bond to one counts as another species, and so as another step. Whether such a layer would form, or last at a process's temperature, isn't tested here.", "the_layer_alone_in_rev-vdW-DF2": {"copies_by_their_bonds": {"P to 2 Mo": 4}}, "known_errors": ["Against 9 binding energies of H, O and small molecules on Ru, Rh and Ir, derived from measurements, the mean absolute error was 0.33 eV (29% of the mean size) in rev-vdW-DF2, 0.49 (43%) in r²SCAN+rVV10, 0.33 (29%) in optB88-vdW and 0.29 (25%) in RPBE. In rev-vdW-DF2, all of them were too strong. RPBE's error is mostly that of NH₃ and two alkanes, which it binds too weakly or not at all. In rev-vdW-DF2, 7 differences between them of over 0.2 eV (0.61 on average) were 25% off, and 100% had the right sign. So rev-vdW-DF2 missed our pass mark (0.2 eV and 25%, with differences under 50% off and 85% right in sign). Trends between faces are barely tested. No measured case had a halogen, a precursor or a large ligand, or was on Mo or a compound.", "That check is of clean faces. Among spectators only two values were checked, water's binding among O on Ru and CO's barrier to burning among O on Rh (with 0.44 of a layer, against the measured 0.5), and the mean absolute error was 0.18 eV (20% of the mean size) in rev-vdW-DF2, 0.33 (37%) in r²SCAN+rVV10, 0.18 (21%) in optB88-vdW and 0.27 (30%) in RPBE. These are too few for a pass.", "A lower arrangement may exist. A fragment that is no step's reactant has seldom had such a start.", "Of 161 random states and tops on covered faces, a search twice as long from another seed found one lower by over 0.1 eV for 29 (18%), by 1.12 eV at most, and only a higher one for 25. It found one for 1 of the 2 that had none.", "In 14 random cases with no spin in the narrower cells, VASP's r²SCAN+rVV10 gave the saddles' heights over their two ends within 0.008 eV of this program's on average (1.0% of their mean size), and 0.04 eV at worst."], "search": "The learned potential PET-MAD relaxed 72 starts, and then 32 changes to the lowest. Another learned potential relaxed the lowest again. DFT relaxed 5 of the proposed structures.", "reaction": "CH3CH(CH3)OH(g) → CH3CH(CH3)OH*", "its_energy_eV": {"covered": {"rev-vdW-DF2": -1.39, "r²SCAN+rVV10": -1.47, "optB88-vdW": -1.54, "RPBE": -0.21, "range": "1.33 eV, 115% of their mean size (0.15 eV without RPBE)", "signs": "agree"}, "clean": {"rev-vdW-DF2": -1.03, "r²SCAN+rVV10": -1.19, "optB88-vdW": -1.08, "RPBE": -0.13}}, "rise_from_the_clean_face_eV": {"rev-vdW-DF2": -0.36, "r²SCAN+rVV10": -0.27, "optB88-vdW": -0.46, "RPBE": -0.08, "range": "0.38 eV, 130% of their mean size (0.19 eV without RPBE)", "signs": "agree"}, "in_rev-vdW-DF2": {"bonded": "O to 2 Mo", "bonded_on_the_clean_face": "O to 2 Mo", "bonds_to_the_slab_Å": {"O11–Mo(s)": [2.34, 2.36]}, "own_bonds_Å": {"C1–C5": 1.51, "C5–C7": 1.51, "C5–O11": 1.52}, "bader_charge_e": 0.06, "bader_charges_e": {"C1": 0.02, "C5": 0.35, "C7": 0.02, "O11": -1.11}, "work_function_eV": {"the_layer_alone": 5.43, "with_it": 4.87}, "wavenumbers_cm-1": "68 83 95 139 151 216 248 294 378 426 489 586 701 867 900 913 1030 1121 1132 1236 1287 1309 1357 1373 1417 1422 1439 1444 2848 2936 2944 3010 3012 3034 3038 3451", "to_the_nearest_spectators_Å": ["H12–F(l) 1.98", "H10–F(l) 2.54", "H6–F(l) 2.72"], "structure_Å": "C1 0.00 0.00 3.66; H2 0.29 0.89 4.24; H3 0.78 -0.21 2.91; H4 -0.05 -0.86 4.33; C5 -1.34 0.19 3.00; H6 -1.62 -0.71 2.41; C7 -2.47 0.59 3.92; H8 -2.64 -0.21 4.65; H9 -2.20 1.51 4.48; H10 -3.40 0.77 3.37; O11 -1.23 1.24 1.91; H12 -1.11 2.11 2.36; Mo(s) -2.60 1.33 0.01; Mo(s) 0.13 1.21 -0.01; F(l) 0.32 3.30 3.04; F(l) -5.73 0.95 2.37; F(l) -1.19 -3.20 3.40"}, "run_times": ["a search for a fragment's layers with the learned potential PET-MAD (100 atoms): 1,724 s on 16 vCPUs (AMD EPYC).", "anneals by molecular dynamics, and relaxations with a learned potential, and not DFT (80 atoms): 136 s on one shared H100.", "relaxations with a learned potential, and not DFT, 2 runs (80 to 92 atoms): 2 s each on one shared H100.", "rev-vdW-DF2 relaxation of a slab in our DFT code, 9 runs (80 to 92 atoms): 126 to 439 s each on 16 vCPUs (AMD EPYC, Intel Xeon).", "rev-vdW-DF2 single point on a slab in our DFT code, with a search for lower electronic states, 4 runs (80 to 92 atoms): 33 to 537 s each on 16 vCPUs (AMD EPYC, Intel Xeon).", "a search for a fragment's poses with the learned potential PET-MAD (76 atoms): 435 s on 16 vCPUs (AMD EPYC).", "a search for a fragment's poses among spectators with the learned potential PET-MAD (92 atoms): 564 s on 16 vCPUs (AMD EPYC).", "r²SCAN+rVV10 single point on a slab in our DFT code, with a search for lower electronic states, 2 runs (80 to 92 atoms): 241 to 350 s each on 16 vCPUs (AMD EPYC, Intel Xeon).", "optB88-vdW single point on a slab in our DFT code, with a search for lower electronic states, 2 runs (80 to 92 atoms): 63 to 75 s each on 16 vCPUs (AMD EPYC).", "RPBE single point on a slab in our DFT code, with a search for lower electronic states, 2 runs (80 to 92 atoms): 54 to 65 s each on 16 vCPUs (AMD EPYC).", "rev-vdW-DF2 force constants of an adsorbate by finite differences in our DFT code, 2 runs (92 atoms): 730 to 1,020 s each on 16 vCPUs (AMD EPYC, Intel Xeon)."]}